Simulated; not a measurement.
{"formula": "LaCr(AsO4)2", "space_group": "P-3m1", "property": "refractive index and optical absorption", "method": {"name": "r²SCAN+U by independent particles, moved to HSE06's gap, without excitons, local fields, phonons or spin–orbit coupling", "program": "dft", "known_error": "We have no test on magnets, and in our tests on 54 other crystals with direct gaps over 1.2 eV, it missed the refractive index measured below the gap by 3% on average."}, "notes": ["In a magnet one shift for all transitions is crude, and those within an ion's own shell, which colour many such crystals, are missing. r²SCAN+U misplaces the f levels of La, so the transitions from or to them are unreliable.", "The onsets share the error of HSE06's gap. In our tests on 44 magnetic insulators of 3d metals, HSE06 missed the measured gap, mostly an edge of absorption, by 0.7 eV on average, and was usually too wide.", "The remaining notes are on the crystal's structure and ground state.", "In our tests on oxides, the gap in r²SCAN with a U missed measured ones by 0.5 eV on average, and was about as often too wide as too narrow.", "r²SCAN+U can choose the wrong magnetic order, or give one to a crystal that really has none."], "caution": "Some of these results are doubtful; see the notes after them.", "values": {"refractive_index_at_long_wavelengths": 1.82, "electronic_permittivity": 3.32, "refractive_index_at_589_nm": 1.85, "refractive_index_at_589_nm_by_polarisation": {"across c": 1.84, "along c": 1.87}, "birefringence_at_long_wavelengths": 0.032, "birefringence_at_589_nm": 0.032, "abbe_number": 41, "onset_of_direct_absorption_at_1_per_μm_eV": 5.17, "onset_above_band_gap_eV": 0.36, "onset_of_direct_absorption_at_10_per_μm_eV": 5.74, "direct_absorption_at_589_nm_per_μm": 0, "efficiency_of_an_ideal_solar_cell_0.5_μm_thick_by_direct_absorption_percent": 0.0}, "structure": {"cell": {"a": 5.335, "c": 6.779}, "sites": [["La", "1a", 0, 0, 0], ["Cr", "1b", 0, 0, 0.5], ["As", "2d", "1/3", "2/3", 0.2378], ["O", "2d", "1/3", "2/3", 0.9915], ["O", "6i", 0.1593, 0.8407, 0.3086]], "relaxed_in": "r²SCAN+U (U = 1 eV on Cr)", "starting_structure": "a calculated one from the Alexandria database"}, "ground_state": {"method": "r²SCAN+U", "program": "dft", "energy_above_hull_meV_per_atom": 90, "magnetic_order": "antiferromagnetic"}, "notes_on_the_results": {"notes": ["Every transition is moved up by 1.56 eV, which makes the least direct gap 4.82 eV, as in HSE06. That is also its band gap.", "The transition across r²SCAN+U's least direct gap is weak: its Kane energy 2|p|²/m is 0.02 eV, as a mean over polarisations (0.01 across c and 0.04 along c). The first transition at that point whose mean Kane energy is 1 eV or more lies 2.05 eV higher.", "Direct absorption that is under 1 per μm, but can still matter in a thick piece, begins at the least direct gap of 4.82 eV.", "Some polarisation reaches 1 per μm at 4.88 eV, and each has done so by 5.26 eV. But they don't all reach it at once until 5.65 eV. By axis, it is first reached at 5.17 eV across c and 5.21 eV along c.", "Up to 12 eV, the mean ε₂, smoothed by 0.1 eV, has peaks of 1.6 at 6.2 eV, 3.9 at 7.3 eV, 4.2 at 8.4 eV and 3.0 at 10.8 eV.", "The order of its spins splits polarisations that the given structure makes alike, so the spread of the onsets is unsure, and the birefringence may owe something to that order."]}, "run_times": {"this_property": ["HSE06 single point with band energies (24 atoms, 24 k-points, bands at 8 k-points, spin-polarised): 78 s on 16 vCPUs (AMD EPYC).", "r²SCAN+U single point with independent-particle optics (24 atoms, 144 k-points, 209 bands, k·p interpolation between the k-points, spin-polarised): 75 s on 16 vCPUs (AMD EPYC).", "r²SCAN+U single point with independent-particle optics (24 atoms, 144 k-points, 1 k-point for the optics, 72 empty bands, spin-polarised): 43 s on 16 vCPUs (AMD EPYC).", "Together these used 52 vCPU-minutes."]}}